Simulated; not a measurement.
{"formula": "SiAs4Te7", "space_group": "P-3m1", "property": "orbital make-up of the electronic states", "method": {"name": "r²SCAN+rVV10, with Löwdin's projections of the states", "program": "our DFT code", "known_error": "In our tests on 61 crystals, our DFT code and VASP agreed within 0.05 eV on a centre and 1 point on a share nine times in ten, but another choice of orbitals often changes a share by 10 to 60% of itself, and typically moves a centre by 0.1 eV, or by 0.3 for an early metal's d and 0.7 for a metal's p."}, "notes": ["Our DFT code projects the states on free atoms' orbitals, made orthogonal by Löwdin's method, and our own script averages over energy, so counts and shares are approximate.", "A shell's centre is the mean energy of the middle 80% of its filled states, over all its element's atoms, and its marks are the means around their 10% and 90% points. Its count includes its share of the bonds, so a formally empty shell has one too.", "Energies are from the valence-band top, and states are counted down to −17 eV. A shell may have gaps between its marks, so its centre is a mean and needn't be a level. Weight in a distant band can pull a mark far out, and the centre too.", "The shares of the highest filled and the lowest empty state are means over any states that are degenerate with them. Those within 0.3 eV can differ, since a flatter band nearby can outweigh that state.", "The rest of the states lies in shells that aren't named, such as most elements' outer s, or in no orbital, as between the atoms.", "These states are calculated without spin–orbit coupling, which would split Te 5p, and could mix or swap the make-up of the band edges.", "The remaining notes are on the crystal's structure and ground state.", "With spin–orbit coupling a gap in r²SCAN+rVV10 is usually too narrow, so it needn't be nearer the real one than the gap without."], "caution": "The crystal's structure or ground state is in some doubt; see the notes after the results.", "structure": {"cell": {"a": 4.054, "c": 23.081}, "sites": [["Si", "1a", 0, 0, 0], ["As", "2d", "1/3", "2/3", 0.1527], ["As", "2d", "1/3", "2/3", 0.4203], ["Te", "1b", 0, 0, 0.5], ["Te", "2c", 0, 0, 0.2212], ["Te", "2d", "1/3", "2/3", 0.6486], ["Te", "2d", "1/3", "2/3", 0.9291]], "relaxed_in": "r²SCAN+rVV10", "starting_structure": "a calculated one from the Alexandria database"}, "values": {"filled_shells": {"Si 3p": {"electrons_per_atom": 2.3, "centre_eV": -4.54, "lower_mark_eV": null, "upper_mark_eV": -2.0}, "As 4s": {"electrons_per_atom": 1.9, "centre_eV": -11.06, "lower_mark_eV": -13.9, "upper_mark_eV": -3.5}, "As 4p": {"electrons_per_atom": 3.0, "centre_eV": -4.42, "lower_mark_eV": -9.6, "upper_mark_eV": -2.2}, "Te 5s": {"electrons_per_atom": 1.9, "centre_eV": -11.51, "lower_mark_eV": -13.6, "upper_mark_eV": -6.9}, "Te 5p": {"electrons_per_atom": 4.1, "centre_eV": -3.18, "lower_mark_eV": -7.1, "upper_mark_eV": -0.9}}, "shares_within_0.3_eV_of_the_valence_band_top_percent": {"Te 5p": 64, "As 4p": 12, "As 4s": 5, "Te 5s": 2, "Si 3p": 1, "the rest": 17}, "shares_within_0.3_eV_of_the_conduction_band_bottom_percent": {"As 4p": 44, "Te 5p": 35, "Si 3p": 10, "Te 5s": 4, "As 4s": 1, "the rest": 4}, "shares_of_the_highest_filled_state_percent": {"Te 5p": 72, "As 4p": 7, "As 4s": 7, "Te 5s": 2, "the rest": 12}, "shares_of_the_lowest_empty_state_percent": {"As 4p": 51, "Te 5p": 23, "Si 3p": 11, "Te 5s": 11, "the rest": 4}}, "ground_state": {"method": "r²SCAN+rVV10", "program": "our DFT code", "energy_above_hull_meV_per_atom": 73, "magnetic_order": "none"}, "notes_on_the_results": {"notes": ["Part of Si 3p lies far down, among the s bands, which pull its lower mark down to −11.7 eV, so that isn't given as a value.", "The remaining notes are on the crystal's structure and ground state.", "In r²SCAN+rVV10, a gap as narrow as this crystal's is often half the real one, or less."]}, "run_times": {"this_property": ["Our DFT code, r²SCAN+rVV10 single point with density of states (12 atoms, 192 k-points, 768-point k-mesh for the density of states): 23 s on 16 vCPUs (AMD EPYC)."]}}